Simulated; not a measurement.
{"title": "SiH₂Cl₂(g) → SiH₂Cl* + Cl*, at an adatom and the nearest rest atom (bare In and bare In) on InN(0001)-2×2 with In adatoms", "sort": "dissociative adsorption", "process": "epitaxy on InN from the vapour, or its doping, pretreatment or contamination", "equation": "SiH₂Cl₂(g) → SiH₂Cl* + Cl*", "surface": "InN(0001)-2×2 with In adatoms: the face that ends in In, with one adatom over a second-layer atom (the T4 site) and one rest atom in each 2×2 unit. It is clean. The site is an adatom and the nearest rest atom (In and In), which are bare. In the equation, * marks a group on the surface.", "molecules": ["dichlorosilane"], "series": [{"series": "dissociative adsorption, as the reaction changes (crystal: InN; face: (0001)-2×2 with metal adatoms; cover of the other sites: none; at an adatom and the nearest rest atom (bare In and bare In))", "what_changes": "the reaction", "here": "SiH₂Cl₂(g) → SiH₂Cl* + Cl*"}, {"series": "dissociative adsorption, as the crystal changes (reaction: SiH₂Cl₂(g) → SiH₂Cl* + Cl*; face: (0001)-2×2 with metal adatoms; cover of the other sites: none; site: an adatom and the nearest rest atom)", "what_changes": "the crystal", "here": "InN, at an adatom and the nearest rest atom (bare In and bare In)"}, {"series": "dissociative adsorption, as the face changes (reaction: SiH₂Cl₂(g) → SiH₂Cl* + Cl*; crystal: InN; cover of the other sites: none)", "what_changes": "the face", "here": "(0001)-2×2 with metal adatoms, at an adatom and the nearest rest atom (bare In and bare In)"}], "method": {"slab": "The slab has 8 atomic layers, and was built at the bulk's r²SCAN+rVV10 lattice constants. Its lowest two layers are held, as is the underside's ending of H on three dangling bonds in four and BF₃ on the fourth. The top's reconstruction and cover were chosen, and weren't tested against others. For this record DFT relaxed all but the 45 held atoms of the slab's 120 (In₅₁B₃N₄₈H₉F₉), in a periodic cell of 12.25 by 12.25 Å at 120° (1.30 nm²) that is 30 Å high.", "dft": "Plane-wave PAW DFT in our DFT code, with a cutoff of 570 eV (around which the plane waves fade out), a 2×2 mesh of k-points shifted from Γ by 0.5 and 0.5 of a step, Gaussian smearing of 0.02 eV and a dipole correction. Each gas is one molecule in a box, at the same cutoff. Structures were converged on r²SCAN+rVV10's own forces, to 0.03 eV/Å unless a doubt says otherwise, by our optimiser, in which a learned potential only chooses the next point. Each energy is then a single point with a search for lower electronic states, magnetic ones included. The values in HSE06-D3(BJ), rev-vdW-DF2 and RPBE are such single points on r²SCAN+rVV10's structures, and not those methods' own minima or saddles. RPBE has no dispersion term, so can put a state that dispersion binds, as it does a large adsorbed molecule, far too high.", "search": "Paths were searched with the potential PET-MAD (PET-MAD-S 1.6, learned from r²SCAN without spin), with D3(BJ) added. From 2 choices of reacting atoms it relaxed 112 poses with the bonds half made, tried to climb from 18 of them to saddles, and drove the bonds from 10 other starts, and found 10 paths, repeats included. The choices were of these sorts: SiH₂Cl goes to the In adatom and Cl to the In rest atom; SiH₂Cl goes to the In rest atom and Cl to the In adatom. 3 of the lowest paths were then tried in DFT. The record gives one that runs downhill from the gas if there is one, and otherwise the lowest, preferring those without side reactions. Each saddle has a negative curvature in DFT, and was followed down on both sides. A lower path, or another reaction altogether, may exist. Any barrier between the gas and the path's start wasn't searched for in DFT.", "zero_point_terms": "They are harmonic, from the vibrations of 13 atoms at and around the reacting bonds, with all the others held. Each is for r²SCAN+rVV10's own states, and needn't suit a method whose value is between others.", "warnings": "The optimiser's points go through the program's interface for dynamics, which can warn of a trajectory's energy whenever the search jumps to an unrelated structure. A real change of electronic state at a given structure shows against its single point, and is then listed as a doubt."}, "known_errors": ["This sort of step missed our check against measurements. Against 3 measured activation energies of hydrides' and HCl's sticking on Si(001) and Ge(001), with zero-point terms added and the lowest of our mechanisms for each, r²SCAN+rVV10 was off by 0.33 eV on average (98% of their mean size), and too low in each. On the same structures the error was 0.26 eV (77%) in HSE06-D3(BJ), 0.21 eV (62%) in rev-vdW-DF2, 0.19 eV (57%) in RPBE. An apparent activation energy of sticking is only a rough measure of the saddle's energy from the gas.", "In 94 random steps of this kind, a second search with two to four times the tries found a path more than 0.1 eV lower, or one with no barrier, in 6, where barriers averaged 1.0 eV. Six slower ones hadn't ended, and neither search can find a mechanism that wasn't among its routes.", "On our structures, mostly of non-metals, VASP's single points repeated 133 of r²SCAN+rVV10's barriers to 0.008 eV on average (1% of their mean size), and 159 reaction energies to 0.012 eV (1%). A finer k-mesh moved such values by under 0.01 eV on average (under 1%), and by 0.17 eV at most.", "Energies are electronic ones, extrapolated to no smearing, with no zero-point, thermal or entropy terms and no spin–orbit coupling. They hold for this slab and coverage, and the slab's size wasn't varied for this case."], "doubts": ["Some of these results are doubtful; see the notes after them."], "reacting_bonds": {"site_and_mechanism": "SiH₂Cl goes to the In adatom and Cl to the In rest atom", "bonds_to_form": ["Si121–In119", "Cl122–In3"], "bonds_to_break": ["Si121–Cl122"]}, "outcome": "One saddle was found on the path.", "values": [{"quantity": "barrier"}, {"quantity": "saddle's energy from the gas"}, {"quantity": "reverse barrier"}, {"quantity": "largest rise"}, {"quantity": "adsorption energy", "definition": "The energy of the adsorbed complex less that of the reactants apart. It's negative where the gas binds, before it reacts. Only places near the reacting sites were searched.", "eV": {"r²SCAN+rVV10": -0.59, "HSE06-D3(BJ)": -0.78, "rev-vdW-DF2": -0.46, "RPBE": 0.25}, "agreement": "The slab's 3 methods with dispersion agree on the sign, and span 0.32 eV, or 54% of r²SCAN+rVV10's value. RPBE, without dispersion, has the opposite sign to r²SCAN+rVV10.", "zero_point_term_to_add_eV": {"r²SCAN+rVV10": 0.01}}, {"quantity": "reaction energy", "definition": "The energy of the path's end less that of the reactants apart. It's negative where the step releases energy. The product is the minimum in which this path ends, and may not be the lowest.", "eV": {"r²SCAN+rVV10": -1.84, "HSE06-D3(BJ)": -2.12, "rev-vdW-DF2": -1.58, "RPBE": -0.65}, "agreement": "The slab's 3 methods with dispersion agree on the sign, and span 0.54 eV, or 29% of r²SCAN+rVV10's value. RPBE, without dispersion, has the same sign as r²SCAN+rVV10.", "zero_point_term_to_add_eV": {"r²SCAN+rVV10": -0.03}}], "notes": ["In HSE06-D3(BJ) the total moment of the path's end doesn't fit the number of electrons, since levels are partly filled over the k-points. A state with a gap may lie lower in that method.", "In rev-vdW-DF2 the atoms' moments differ much from r²SCAN+rVV10's in the surface before the step and the adsorbed complex.", "In RPBE the atoms' moments differ much from r²SCAN+rVV10's in the surface before the step."], "states": {"about": "All of these are r²SCAN+rVV10's, unless a key names another method. An atom's number is its place in the cell, and a bonded neighbour is any atom within about 1.3 times the sum of the covalent radii, which at a saddle can be a mere contact. Energies count from the surface before the step, with any arriving gas far away. An imaginary wavenumber is from DFT's curvature along a direction that the optimiser's model gave, so its size is a lower limit. Stiff vibrations are the harmonic ones above 1300 cm⁻¹, of the atoms around the reacting bonds alone. Atoms' moments are Hirshfeld's. A slab's gap and edges are those of the whole thin slab at its k-points, surface states and underside included, so they aren't the material's own. Those points omit Γ, so they can overstate even the slab's gap, and serve only to compare states. Where a molecule has no bound empty level, its LUMO is a state of its box. The dipole is the whole cell's, and is positive where its positive end is on top.", "in_order": [{"state": "the surface before the step", "is": "a minimum", "bonded_neighbours_Å": {"In3": "N17 2.11, N15 2.11, N13 2.11", "In119": "In1 2.82, In4 2.84, In6 2.84"}, "bader_charges_e": {"In3": 1.45, "In119": 0.04}, "gap_eV": {"r²SCAN+rVV10": 0.1, "HSE06-D3(BJ)": 0.28}, "band_edges_from_the_vacuum_eV": {"r²SCAN+rVV10": {"highest_filled": -4.46, "lowest_empty": -4.36}, "HSE06-D3(BJ)": {"highest_filled": -4.49, "lowest_empty": -4.21}}, "dipole_e_Å": 1.6}, {"state": "the arriving gas", "is": "a molecule of SiH₂Cl₂", "lengths_Å": {"Si121–Cl122": 2.04}, "stiff_vibrations_per_cm": [2268, 2280], "bonded_neighbours_Å": {"Si121": "H125 1.47, H124 1.47, Cl122 2.04, Cl123 2.04", "Cl122": "Si121 2.04"}, "bader_charges_e": {"Si121": 2.91, "Cl122": -0.78}, "homo_lumo_gap_eV": {"r²SCAN+rVV10": 7.38, "HSE06-D3(BJ)": 8.03}}, {"state": "the adsorbed complex", "is": "a minimum off the path, the lowest that was found with the gas whole, which may lie at another site", "energy_eV": -0.59, "lengths_Å": {"Si121–Cl122": 2.08, "Cl122–In3": 2.9, "Cl123–In119": 3.52}, "stiff_vibrations_per_cm": [2252, 2301], "bonded_neighbours_Å": {"In3": "N13 2.12, N17 2.12, N15 2.12, Cl122 2.90", "In119": "In4 2.82, In6 2.84, In1 2.84", "Si121": "H125 1.47, H124 1.47, Cl123 2.05, Cl122 2.08", "Cl122": "Si121 2.08, In3 2.90", "Cl123": "Si121 2.05"}, "bader_charges_e": {"In3": 1.5, "In119": 0.06, "Si121": 2.85, "Cl122": -0.8, "Cl123": -0.79, "sum over the atoms from the gas": -0.11}, "gap_eV": {"r²SCAN+rVV10": 0.09, "HSE06-D3(BJ)": 0.28}, "dipole_e_Å": 1.71}, {"state": "the path's start", "is": "a minimum", "energy_eV": -0.52, "lengths_Å": {"Si121–In119": 3.95, "Cl122–In3": 3.07, "Si121–Cl122": 2.07}}, {"state": "the saddle", "is": "a saddle", "energy_eV": -0.04, "lengths_Å": {"Si121–In119": 3.04, "Cl122–In3": 2.78, "Si121–Cl122": 2.16}, "angles_deg": {"Cl122–Si121–In119": 99, "Si121–Cl122–In3": 123}, "imaginary_wavenumber_per_cm": 139, "stiff_vibrations_per_cm": [1737, 2194], "bonded_neighbours_Å": {"In3": "N17 2.12, N13 2.13, N15 2.13, Cl122 2.78", "In119": "H125 2.11, In1 2.79, In4 2.84, In6 2.93, Si121 3.04", "Si121": "H124 1.48, H125 1.54, Cl123 2.06, Cl122 2.16, In119 3.04", "Cl122": "Si121 2.16, In3 2.78"}, "bader_charges_e": {"In3": 1.52, "In119": 0.08, "Si121": 2.58, "Cl122": -0.78, "sum over the atoms from the gas": -0.36}, "gap_eV": {"r²SCAN+rVV10": 0.12, "HSE06-D3(BJ)": 0.28}, "dipole_e_Å": 1.61, "other_bonds_since_the_reactants": "In119–H125 formed"}, {"state": "the path's end", "is": "a minimum", "energy_eV": -1.84, "lengths_Å": {"Si121–In119": 3.19, "Cl122–In3": 2.45, "Si121–Cl122": 3.77}, "stiff_vibrations_per_cm": [1999, 2206], "bonded_neighbours_Å": {"In3": "N15 2.15, N13 2.16, N17 2.17, Cl122 2.45", "In119": "In4 2.83, In1 2.84, Si121 3.19", "Si121": "H124 1.48, H125 1.51, Cl123 2.16, In6 2.64, In119 3.19", "Cl122": "In3 2.45"}, "bader_charges_e": {"In3": 1.57, "In119": 0.28, "Si121": 1.75, "Cl122": -0.7, "sum over the atoms from the gas": -1.09}, "moments_muB": {"cell": 1.0, "In9": 0.31, "In120": 0.24}, "gap_eV": {"r²SCAN+rVV10": 0.0, "HSE06-D3(BJ)": 0.0}, "dipole_e_Å": 1.71, "other_bonds_since_the_reactants": "In6–Si121 and In8–Cl123 formed, and In6–In119 parted"}]}, "structures": {"about": "Positions in Å of the reacting groups and the atoms that hold them, with the vacuum along +z. The slab is periodic in its plane, so two bonded atoms may be printed a cell apart. The minima and saddles are r²SCAN+rVV10's.", "the path's start": "In1 4.08 0.02 17.46; In3 1.03 1.76 17.01; In4 7.15 1.77 17.39; In6 4.09 3.52 17.46; In8 7.13 5.30 16.96; N13 2.06 -0.04 16.61; N15 -1.05 1.76 16.60; N17 2.05 3.57 16.62; In119 5.18 1.77 19.39; Si121 1.96 2.50 21.57; Cl122 0.75 1.77 20.07; Cl123 2.25 4.51 21.36; H124 1.23 2.26 22.82; H125 3.26 1.80 21.50", "the saddle": "In1 4.07 0.01 17.41; In3 1.03 1.78 17.07; In4 7.13 1.82 17.28; In6 4.10 3.44 17.50; In8 7.13 5.32 16.97; N13 2.05 -0.02 16.59; N15 -1.04 1.78 16.60; N17 2.08 3.57 16.62; In119 5.27 1.55 19.41; Si121 2.97 2.97 20.79; Cl122 1.32 1.95 19.83; Cl123 3.21 5.01 20.70; H124 2.32 2.85 22.12; H125 4.22 2.15 21.14", "the path's end": "In1 4.00 -0.02 17.32; In3 1.00 1.80 17.25; In4 7.18 1.80 17.37; In6 4.09 3.53 17.30; In8 7.11 5.33 17.08; N13 1.99 0.00 16.60; N15 -1.05 1.78 16.61; N17 2.06 3.56 16.58; In119 5.54 0.94 19.50; Si121 4.64 3.98 19.84; Cl122 1.36 2.14 19.65; Cl123 6.58 4.94 19.82; H124 3.79 4.93 20.61; H125 4.92 2.87 20.83"}, "notes_on_the_results": {"doubts": ["A lower electronic state turned up at the path's start and the path's end, and was relaxed there. The path itself was followed in a higher one.", "Another proposed path, which might be lower, came to nothing in DFT. It reacted in another way first.", "In the path's start and the path's end the total moment doesn't fit the number of electrons, since levels are partly filled. That is no true spin state of one reacting site.", "The program warned of the electronic state or energy of the path's end (unconfirmed state)."]}, "run_times": ["relaxations with the learned potential PET-MAD and D3(BJ) (120 atoms): 31 s on 8 vCPUs (AMD EPYC).", "search for the step's paths with the learned potential PET-MAD and D3(BJ) (125 atoms): 2,333 s on 16 vCPUs (Intel Xeon).", "r²SCAN+rVV10 relaxation in our DFT code, with the learned potential PET-MAD choosing the steps, 6 runs (120 to 125 atoms): 87 to 3,067 s each on 16 vCPUs (AMD EPYC, Intel Xeon).", "r²SCAN+rVV10 single point in our DFT code, with a search for lower electronic states, 9 runs (120 to 125 atoms): 405 to 2,414 s each on 16 vCPUs (AMD EPYC, Intel Xeon, Intel Xeon 6975P-C).", "r²SCAN+rVV10 relaxation of a molecule in our DFT code, with the learned potential PET-MAD choosing the steps (5 atoms): 145 s on 8 vCPUs (Intel Xeon).", "r²SCAN+rVV10 single point of a molecule in our DFT code, with a search for lower electronic states (5 atoms): 145 s on 8 vCPUs (Intel Xeon).", "r²SCAN+rVV10 search for saddles and their ends in our DFT code, with the learned potential PET-MAD choosing the steps (125 atoms): 25,138 s on 16 vCPUs (AMD EPYC).", "rev-vdW-DF2 single point of a molecule in our DFT code, with a search for lower electronic states (5 atoms): 22 s on 8 vCPUs (AMD EPYC).", "RPBE single point of a molecule in our DFT code, with a search for lower electronic states (5 atoms): 13 s on 8 vCPUs (AMD EPYC).", "HSE06-D3(BJ) single point of a molecule in our DFT code, with a search for lower electronic states (5 atoms): 30 s on 8 vCPUs (AMD EPYC).", "rev-vdW-DF2 single point in our DFT code, with a search for lower electronic states (120 atoms): 359 s on 16 vCPUs (AMD EPYC).", "RPBE single point in our DFT code, with a search for lower electronic states (120 atoms): 846 s on 16 vCPUs (Intel Xeon).", "HSE06-D3(BJ) single point in our DFT code, with a search for lower electronic states (120 atoms): 36 s on one H100.", "rev-vdW-DF2 single points on 3 structures in our DFT code, with a search for lower electronic states (125 atoms): 2,837 s on 16 vCPUs (Intel Xeon).", "RPBE single points on 3 structures in our DFT code, with a search for lower electronic states (125 atoms): 1,844 s on 16 vCPUs (AMD EPYC).", "HSE06-D3(BJ) single points on 3 structures in our DFT code, with a search for lower electronic states (125 atoms): 116 s on one H100.", "r²SCAN+rVV10 force constants by finite differences in our DFT code, 4 runs (120 to 125 atoms): 1,024 to 5,800 s each on 16 vCPUs (AMD EPYC, Intel Xeon, Intel Xeon 6975P-C).", "r²SCAN+rVV10 force constants by finite differences in our DFT code (5 atoms): 119 s on 8 vCPUs (AMD EPYC 9755)."]}